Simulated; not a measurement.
{"what": "Modifying a surface, as before an etch: added F, on bare NiSi(010), in the setting Pnma, whose b is the shortest axis", "coverage": "1 F atom in the cell, which is 0.9 per nm², or 1/4 for each (1×1) cell of the unreconstructed face", "series": "The coverage changes, through 1, 4, 8, 12, 16, 24 and 32 in the cell.", "method": "Plane-wave PAW DFT in our DFT code, with a smooth cutoff centred on 570 eV, a shifted 3×3 mesh, a dipole correction, and Gaussian smearing of 0.2 eV, extrapolated to zero. Slabs and gases were relaxed in r²SCAN+rVV10. RPBE and rev-vdW-DF2 are single points on the r²SCAN+rVV10 structures and lattice, and of those only rev-vdW-DF2 has dispersion. The cell keeps the untreated lattice, so a modified layer can be strained. Energies have no zero-point, thermal or spin–orbit terms, and none is a barrier. Each slab's energy had a search for lower electronic states, spin-polarised ones included. Each gas is the lowest of a few shapes, in each functional's own lowest spin, which needn't be the measured ground state.", "starting_surface": "Ni₄₀Si₄₀, over 112.9 Å². The slab was cut from the bulk crystal, with 5 atomic layers. The lowest 2 are held at the bulk's places. This five-layer slab takes a (1×2) distortion of up to 0.5 Å, which is calculated and not a measured one, and an adsorbate can change it.", "search": "Basin hopping with short anneals, on the learned potentials PET-MAD-XS and PET-MAD-S (1.6), which have no spin, tried 4,436 structures, with the added atoms on the surface, in its bonds and beneath it. The lowest structures with other added elements were also tried here, first on a learned potential. The surface's own atoms could move, but none was added or lost. A structure didn't count if a molecule had come off, if two like added atoms had bonded, if one lay among the held atoms, or if it stood over 6 Å above the starting top. DFT calculated 3 of them and relaxed 3, with PET-MAD-S choosing the optimiser's steps. DFT ranked them without spin, apart from the few that had a search for lower states. The lowest in this cell needn't be the real surface's form, nor one that it can reach.", "known_errors": "This surface's values haven't been checked against measurements. On elemental metals, r²SCAN+rVV10 overbound 14 measured adatoms by a mean 12% of their bonds (0.41 eV), and RPBE erred by 5%. Against nine measured enthalpies of reactions among main-group gases, the bare electronic energies were off by a mean 2% (0.16 eV) in r²SCAN+rVV10, 8% in RPBE, 5% in rev-vdW-DF2 and 2% in HSE06. Against four of tungsten's fluorides, which also lack spin–orbit coupling, r²SCAN+rVV10 overbound by a mean 7% (0.9 eV). Removal energies haven't been checked against measurements, and aren't etch rates. They can jump by several eV between coverages, with how well the hole heals. Of about 1,600 whose remaining atoms another calculation also reached, a fifth were over 10% lower with the rest in its lowest known form. RPBE's removal energies can be far below the others'. In one test each on Si, TiN and HfO₂, relaxing the slabs in RPBE at its own volume raised them by 1, 5 and 19% (up to 0.65 eV), which closed under a fifth of that difference. A second search, twice as hard and from another seed, ended over 0.05 eV a cell above or below the first in 3 of 78 plain overlayers, and in 33 of 76 rebuilt layers. Those 33 differed by a median 3% of the mean reaction energy (0.04 eV), and four by over 10%. On the same structures and one k-point, VASP differed from our DFT code by a mean 0.7% in both 173 reaction energies (0.01 eV) and 100 removal energies (0.03 eV).", "lowest_structure_in_r²SCAN+rVV10": "The added atoms lie on the surface, and break none of its back bonds. These changes count from a shifted, turned or mirrored copy of the starting surface, which is nearer to this structure.", "reaction_energies_eV (negative is downhill)": [{"reaction": "1/2 F₂(g) → F(surface)", "mean_from_the_starting_surface": {"r²SCAN+rVV10": -4.71, "RPBE": -4.16, "rev-vdW-DF2": -4.4}, "methods_on_its_sign": "they agree"}, {"reaction": "F(g) → F(surface)", "mean_from_the_starting_surface": {"r²SCAN+rVV10": -5.57, "RPBE": -5.14, "rev-vdW-DF2": -5.58}, "methods_on_its_sign": "they agree"}, {"reaction": "HF(g) → F(surface) + 1/2 H₂(g)", "mean_from_the_starting_surface": {"r²SCAN+rVV10": -1.9, "RPBE": -1.46, "rev-vdW-DF2": -1.69}, "methods_on_its_sign": "they agree"}], "taking_off_an_atom": {"about": "The energy to take one atom of the surface into the gas, alone or with ligands from within 5 Å. PET-MAD-S ranked up to 12 unlike atoms that have enough within that reach, mostly with only their own and the nearest others, and DFT relaxed what the easiest of those left behind. That had no further search, so each value is an upper bound on its reaction's energy in this cell. A lone atom was taken from a modified site. Bonds and moves are net changes, since a like atom can drop into the hole. Only these products were tried.", "from_the_starting_surface": [{"leaves_as": "Ni(g)", "its_unpaired_electrons_in_r²SCAN+rVV10": 2, "energy_eV": {"r²SCAN+rVV10": 5.79, "RPBE": 5.2, "rev-vdW-DF2": 5.89}, "methods_on_the_sign": "they agree", "bonds_cut": {"Ni–Si": 4}, "atoms_tried": 3, "largest_move_of_the_rest_Å": 0.39, "with_the_rest_in_its_lowest_known_form": {"about": "Another calculation reached a lower structure of the remaining atoms, by taking NiO off the surface with added O (1 in the cell). Getting there from this one may take several hops, which weren't calculated.", "energy_eV": {"r²SCAN+rVV10": 5.63, "RPBE": 5.11, "rev-vdW-DF2": 5.75}}}]}, "the_modified_layer": {"about": "All in r²SCAN+rVV10, as means over each group. For the surface's own atoms, two numbers are the values before and after the modification. Bonds are judged by distance. A back bond joins two of the starting surface's atoms, other than H and terminal groups, and counts as broken once it's 25% longer or another atom has gone into it. ICOHP (more negative for a stronger covalent bond, and not a bond energy) and the bond order ICOBI come from our DFT code's own, still provisional projection, and compare only between bonds of the same elements. Bader's charges are left out where their basins are in doubt. Löwdin's depend on the projection, and show only trends.", "added_atoms": [{"atoms": "1 F, bonded to 1 Si", "height_over_those_Å": 1.46, "Bader_charge_e": -0.89, "Löwdin_charge_e": -0.47, "F–Si": {"length_Å": 1.609, "ICOHP_eV": -7.78, "ICOBI": 0.61}}], "lowest_and_highest_added_atom_over_the_starting_top_Å": [1.58, 1.58], "mean_distance_to_the_nearest_like_added_atom_Å": {"F": 10.18}, "the_surface's_atoms": [{"atoms": "1 Si, bonded to 1 F of the added atoms", "rise_Å": 0.13, "Bader_charge_e": [0.27, 1.06], "change_of_Löwdin_charge_e": 0.6, "back_bonds_an_atom": {"before": 5.0, "kept": 5.0}, "kept_back_bonds": {"to": "Ni, Si", "length_Å": [2.349, 2.396], "ICOHP_eV": [-2.53, -2.46], "ICOBI": [0.412, 0.373]}}], "broken_back_bonds_in_the_cell": 0}, "levels_eV": {"work_function_before_and_after": {"r²SCAN+rVV10": [4.78, 4.95], "RPBE": [4.55, 4.72], "rev-vdW-DF2": [4.87, 5.04]}, "its_change": {"r²SCAN+rVV10": 0.16, "RPBE": 0.17, "rev-vdW-DF2": 0.17}}, "other_structures": {"others_that_r²SCAN+rVV10_relaxed_to_within_0.01_to_0.2_eV_a_cell": 0}, "structure": {"about": "Relaxed in r²SCAN+rVV10, in Cartesian Å, and without its 32 deepest atoms.", "cell": [[10.179, 0.0, 0.0], [0.0, 11.095, 0.0], [0.0, 0.0, 26.0]], "added": ["F 9.56 6.20 10.20"], "others": ["Si 9.22 5.61 8.74", "Si 6.68 8.32 8.63", "Ni 4.98 9.75 8.61", "Ni 10.05 9.77 8.61", "Si 4.12 5.54 8.58", "Ni 7.53 4.12 8.58", "Ni 2.41 4.13 8.58", "Si 1.57 8.35 8.57", "Si 4.27 0.88 8.57", "Si 6.81 1.89 8.57", "Si 9.34 0.90 8.56", "Si 1.70 1.90 8.55", "Ni 2.46 10.51 8.50", "Ni 7.55 10.50 8.50", "Ni 5.03 3.38 8.48", "Ni 10.08 3.37 8.48", "Ni 7.65 6.65 7.30", "Ni 2.54 6.65 7.26", "Ni 5.09 7.22 7.26", "Si 0.90 5.04 7.20", "Ni 0.00 7.23 7.20", "Si 3.51 8.87 7.17", "Si 8.58 8.87 7.16", "Si 6.05 5.02 7.16", "Si 5.96 10.70 6.90", "Si 0.87 10.71 6.90", "Si 3.42 3.15 6.90", "Si 8.51 3.15 6.89", "Ni 5.12 1.71 6.60", "Ni 7.67 1.05 6.60", "Ni 2.58 1.06 6.60", "Ni 0.03 1.70 6.59", "Si 6.72 7.74 5.44", "Si 4.16 6.13 5.43", "Si 1.63 7.75 5.42", "Si 9.25 6.12 5.41", "Ni 10.10 3.94 5.38", "Ni 2.48 4.61 5.38", "Ni 7.57 4.60 5.37", "Ni 5.03 9.26 5.36", "Ni 10.12 9.26 5.36", "Ni 5.01 3.93 5.36", "Ni 2.47 9.94 5.36", "Ni 7.56 9.94 5.35", "Si 1.63 2.49 5.19", "Si 4.18 0.29 5.18", "Si 6.72 2.48 5.18", "Si 9.27 0.28 5.18"]}, "second_search": {"method": "A random sample of series was searched again, twice as hard and from another seed, with the same DFT. The rest of this record is the first search's.", "lowest_structure_in_r²SCAN+rVV10": "The added atoms lie on the surface, and break none of its back bonds.", "mean_energy_of 1/2 F₂(g) → F(surface), eV": {"r²SCAN+rVV10": -4.71, "RPBE": -4.16, "rev-vdW-DF2": -4.4}, "change_of_the_work_function_eV": {"r²SCAN+rVV10": 0.16, "RPBE": 0.17, "rev-vdW-DF2": 0.17}}, "run_times": ["r²SCAN+rVV10 relaxation of the starting surface in our DFT code, with other functionals' single points (80 atoms): 3,146 s on 16 vCPUs (Intel Xeon).", "r²SCAN+rVV10 relaxations of a gas in our DFT code, with other functionals' single points, 5 runs (1 to 2 atoms): 29 to 1,851 s each on 8 vCPUs (AMD EPYC).", "r²SCAN+rVV10 relaxations with the treatment undone, in our DFT code (80 atoms): 581 s on 32 vCPUs (Intel Xeon).", "r²SCAN+rVV10 relaxations of the surfaces that products leave behind, in our DFT code, with other functionals' single points (79 atoms): 815 s on 32 vCPUs (Intel Xeon).", "basin hopping on the learned potentials PET-MAD-XS and PET-MAD-S (1.6), 4 runs (81 atoms): 656 to 1,727 s each on 16 vCPUs (AMD EPYC, Intel Xeon).", "r²SCAN+rVV10 relaxations of a coverage's candidates in our DFT code, with other functionals' single points, 2 runs (81 atoms): 1,210 to 1,705 s each on 32 vCPUs (AMD EPYC).", "relaxations with a learned potential, and not DFT (81 atoms): 1 s on one shared H100.", "a look for atoms to remove, on the learned potential PET-MAD-S (1.6): 1 s on 32 vCPUs (AMD EPYC)."]}